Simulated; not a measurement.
{"series": "cyclo[C(CH2CH3)(SiI2)CHCHCHCH]* → cyclo[C(CH2CH3)(SiI)CHCHCHCH]* + I*, on the clean faces of conductors", "what_changes": "the face", "about": "These values are gathered from the members' own records, and the series may have further members that aren't given here. A pair of members is compared in the methods that have both. The methods disagree on it if two put it in opposite orders, each by more than any stated margin, and it's otherwise too close to tell if one is within that margin. Signs are counted likewise. A percentage is null where the mean size is within the margin. Agreement between methods doesn't show that they're right.", "quantities": [{"quantity": "the reaction's energy, in eV", "methods_and_checks": ["Plane-wave PAW DFT. rev-vdW-DF2 made the structures and vibrations, from starts that learned potentials proposed, and r²SCAN+rVV10, optB88-vdW and RPBE are single points on those structures. optB88-vdW is close kin to rev-vdW-DF2, so their agreement shows little, and RPBE has no dispersion, so it binds large fragments too weakly. A star marks what is adsorbed. Each fragment is alone in its cell on a clean face, where a film that grows is crowded and rough. Energies are electronic, with no zero-point energy unless they say so. Against 9 binding energies of H, O and small molecules on Ru, Rh and Ir, derived from measurements, the mean absolute error was 0.33 eV (29% of the mean size) in rev-vdW-DF2, 0.49 (43%) in r²SCAN+rVV10, 0.33 (29%) in optB88-vdW and 0.29 (25%) in RPBE. In rev-vdW-DF2, all of them were too strong. RPBE's error is mostly that of NH₃ and two alkanes, which it binds too weakly or not at all. In rev-vdW-DF2, 7 differences between them of over 0.2 eV (0.61 on average) were 25% off, and 100% had the right sign. So rev-vdW-DF2 missed our pass mark (0.2 eV and 25%, with differences under 50% off and 85% right in sign). Trends between faces are barely tested. No measured case had a halogen, a precursor or a large ligand, or was on Mo or a compound."], "members": [{"member": "CoSi₂(110)", "rev-vdW-DF2": -0.26, "r²SCAN+rVV10": -0.25, "optB88-vdW": -0.37, "RPBE": -0.42}, {"member": "CoSi₂(111)", "rev-vdW-DF2": -0.51, "r²SCAN+rVV10": -0.61, "optB88-vdW": -0.56, "RPBE": -0.5}, {"member": "CsCl-type RuSi(110)", "rev-vdW-DF2": -0.33, "r²SCAN+rVV10": -0.35, "optB88-vdW": -0.11, "RPBE": 0.0}, {"member": "IrSi(011)", "rev-vdW-DF2": -0.08, "r²SCAN+rVV10": -0.07, "optB88-vdW": -0.11, "RPBE": -0.33}, {"member": "NiSi(010)", "rev-vdW-DF2": -0.28, "r²SCAN+rVV10": -0.41, "optB88-vdW": -0.29, "RPBE": -0.32}, {"member": "NiSi(111)", "rev-vdW-DF2": -0.47, "r²SCAN+rVV10": -0.59, "optB88-vdW": -0.41, "RPBE": -0.6}, {"member": "NiSi₂(111)", "rev-vdW-DF2": -0.57, "r²SCAN+rVV10": -0.57, "optB88-vdW": -0.54, "RPBE": -0.65}, {"member": "δ-Ni₂Si(100)", "rev-vdW-DF2": -0.63, "r²SCAN+rVV10": -0.74, "optB88-vdW": -0.45, "RPBE": -0.5}], "agreement": {"margin": 0.05, "all methods but RPBE": {"on_each_member's_sign": {"agree": 8, "disagree": 0}, "on_each_pair's_order": {"agree": 17, "disagree": 4, "too_close_to_tell": 7}}, "all methods": {"on_each_member's_sign": {"agree": 7, "disagree": 0, "too_close_to_tell": 1}, "on_each_pair's_order": {"agree": 16, "disagree": 7, "too_close_to_tell": 5}}, "r²SCAN+rVV10 against rev-vdW-DF2": {"on_each_member's_sign": {"agree": 8, "disagree": 0}, "on_each_pair's_order": {"agree": 23, "disagree": 0, "too_close_to_tell": 5}, "mean_difference": -0.0575, "mean_absolute_difference_as_percent_of_the_mean_size": 16.0, "mean_absolute_difference_in_changes_between_members_as_percent_of_their_mean_size": 32.7}, "optB88-vdW against rev-vdW-DF2": {"on_each_member's_sign": {"agree": 8, "disagree": 0}, "on_each_pair's_order": {"agree": 18, "disagree": 3, "too_close_to_tell": 7}, "mean_difference": 0.0362, "mean_absolute_difference_as_percent_of_the_mean_size": 22.0, "mean_absolute_difference_in_changes_between_members_as_percent_of_their_mean_size": 60.5}, "RPBE against rev-vdW-DF2": {"on_each_member's_sign": {"agree": 7, "disagree": 0, "too_close_to_tell": 1}, "on_each_pair's_order": {"agree": 18, "disagree": 4, "too_close_to_tell": 6}, "mean_difference": -0.0238, "mean_absolute_difference_as_percent_of_the_mean_size": 36.1, "mean_absolute_difference_in_changes_between_members_as_percent_of_their_mean_size": 95.8}}}, {"quantity": "the barrier, as the rise from the reactants to the highest of them, the top and the products, in eV", "methods_and_checks": ["Plane-wave PAW DFT. rev-vdW-DF2 made the structures and vibrations, from starts that learned potentials proposed, and r²SCAN+rVV10, optB88-vdW and RPBE are single points on those structures. optB88-vdW is close kin to rev-vdW-DF2, so their agreement shows little, and RPBE has no dispersion, so it binds large fragments too weakly. A star marks what is adsorbed. Each fragment is alone in its cell on a clean face, where a film that grows is crowded and rough. Energies are electronic, with no zero-point energy unless they say so. Against 15 barriers of small molecules on Ru, Rh, Ir and NiAl, derived from measurements (three are those of functionals that match molecular beams, one of them RPBE), the mean absolute error was 0.41 eV (46% of the mean size) in rev-vdW-DF2, 0.50 (55%) in r²SCAN+rVV10, 0.35 (39%) in optB88-vdW and 0.16 (18%) in RPBE. On average rev-vdW-DF2 put the 7 from the gas 0.56 eV (77%) too low, the 5 splittings on the surface 0.29 eV (31%) too low and the 3 recombinations 0.28 eV (22%) too high. In rev-vdW-DF2, 29 differences between them of over 0.2 eV (0.87 on average) were 58% off, and 86% had the right sign. So rev-vdW-DF2 missed our pass mark (0.2 eV and 25%, with differences under 50% off and 85% right in sign). RPBE met it. Trends between faces are barely tested. No measured case had a halogen, a precursor or a large ligand, or was on Mo or a silicide."], "members": [{"member": "CoSi₂(110)", "rev-vdW-DF2": 0.08, "r²SCAN+rVV10": 0.15, "optB88-vdW": 0.0, "RPBE": 0.0}, {"member": "CoSi₂(111)", "note": "On a rigid slab the saddle has no imaginary mode, so its lowest one is left out of the rates.", "rev-vdW-DF2": 0.0, "r²SCAN+rVV10": 0.0, "optB88-vdW": 0.0, "RPBE": 0.02}, {"member": "CsCl-type RuSi(110)", "rev-vdW-DF2": 0.18, "r²SCAN+rVV10": 0.27, "optB88-vdW": 0.37, "RPBE": 0.77}, {"member": "IrSi(011)", "rev-vdW-DF2": 0.14, "r²SCAN+rVV10": 0.19, "optB88-vdW": 0.15, "RPBE": 0.09}, {"member": "NiSi(010)", "rev-vdW-DF2": 0.26, "r²SCAN+rVV10": 0.31, "optB88-vdW": 0.24, "RPBE": 0.22}, {"member": "NiSi(111)", "rev-vdW-DF2": 0.15, "r²SCAN+rVV10": 0.15, "optB88-vdW": 0.11, "RPBE": 0.0}, {"member": "NiSi₂(111)", "rev-vdW-DF2": 0.43, "r²SCAN+rVV10": 0.47, "optB88-vdW": 0.45, "RPBE": 0.48}, {"member": "δ-Ni₂Si(100)", "rev-vdW-DF2": 0.18, "r²SCAN+rVV10": 0.2, "optB88-vdW": 0.17, "RPBE": 0.2}], "agreement": {"margin": 0.05, "all methods but RPBE": {"on_each_member's_sign": {"agree": 6, "disagree": 0, "too_close_to_tell": 2}, "on_each_pair's_order": {"agree": 17, "disagree": 1, "too_close_to_tell": 10}}, "all methods": {"on_each_member's_sign": {"agree": 5, "disagree": 0, "too_close_to_tell": 3}, "on_each_pair's_order": {"agree": 14, "disagree": 2, "too_close_to_tell": 12}}, "r²SCAN+rVV10 against rev-vdW-DF2": {"on_each_member's_sign": {"agree": 7, "disagree": 0, "too_close_to_tell": 1}, "on_each_pair's_order": {"agree": 18, "disagree": 0, "too_close_to_tell": 10}, "mean_difference": 0.04, "mean_absolute_difference_as_percent_of_the_mean_size": 22.5, "mean_absolute_difference_in_changes_between_members_as_percent_of_their_mean_size": 26.6}, "optB88-vdW against rev-vdW-DF2": {"on_each_member's_sign": {"agree": 6, "disagree": 0, "too_close_to_tell": 2}, "on_each_pair's_order": {"agree": 20, "disagree": 1, "too_close_to_tell": 7}, "mean_difference": 0.00875, "mean_absolute_difference_as_percent_of_the_mean_size": 26.1, "mean_absolute_difference_in_changes_between_members_as_percent_of_their_mean_size": 56.4}, "RPBE against rev-vdW-DF2": {"on_each_member's_sign": {"agree": 5, "disagree": 0, "too_close_to_tell": 3}, "on_each_pair's_order": {"agree": 16, "disagree": 2, "too_close_to_tell": 10}, "mean_difference": 0.045, "mean_absolute_difference_as_percent_of_the_mean_size": 70.4, "mean_absolute_difference_in_changes_between_members_as_percent_of_their_mean_size": 150.2}}}]}